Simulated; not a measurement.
{"formula": "CsCdInF6", "space_group": "Imma", "property": "band gap", "method": {"name": "HSE06, without phonons or spin–orbit coupling, but for the values that name the coupling", "program": "dft"}, "structure": {"cell": {"a": 7.764, "b": 8.011, "c": 11.173}, "sites": [["Cs", "4e", 0, 0.25, 0.6111], ["Cd", "4c", 0.25, 0.25, 0.25], ["In", "4a", 0, 0, 0], ["F", "4e", 0, 0.25, 0.3376], ["F", "4e", 0, 0.25, 0.9447], ["F", "16j", 0.1917, 0.0391, 0.1241]], "relaxed_in": "r²SCAN", "starting_structure": "a calculated one from the Alexandria database"}, "values": {"band_gap_eV": 5.41, "gap_type": "direct", "valence_top_at": "Γ", "conduction_bottom_at": "Γ", "least_direct_gap_eV": 5.41, "band_gap_with_spin_orbit_eV": 5.41}, "ground_state": {"method": "r²SCAN", "program": "dft", "energy_above_hull_meV_per_atom": 26, "band_gap_eV": 4.11, "magnetic_order": "none"}, "notes_on_the_results": {"notes": ["Spin–orbit coupling doesn't change the gap in r²SCAN on this structure, and so is taken not to change HSE06's."], "on_the_method": {"known_error": "In our tests on ten ionic halides to which it gave 4 to 6 eV, HSE06 was 1.1 to 2.6 eV narrower than the measured band gap."}}, "run_times": {"this_property": ["HSE06 single point with band energies (18 atoms, 16 k-points, bands at 2 k-points): 12 s on 16 vCPUs (Intel Xeon Platinum 8488C).", "r²SCAN+SOC single point with band energies (18 atoms, 3×3×3 k-mesh, with a search for the band edges over many further k-points): 12 s on 16 vCPUs (Intel Xeon).", "Together these used 6.4 vCPU-minutes.", "Of these, the runs added for a study of the band edges with spin–orbit coupling (methods run: r²SCAN+SOC) used 3.2 vCPU-minutes.", "A calculation may also rest on runs that weren't added for it."]}}